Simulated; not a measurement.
{"formula": "Cu6Zn3As4S12", "space_group": "P1", "property": "spin–orbit splittings at the band edges", "method": {"name": "r²SCAN with spin–orbit coupling", "program": "dft", "known_error": "In our tests on 11 semiconductors with no atom heavier than tellurium, r²SCAN's split-off energies were typically 5% under the measured ones (in Carrier and Wei, arXiv:cond-mat/0403409), while its gaps are usually too narrow, and its spin splittings have had only one test against measurement (Sakano et al., arXiv:1205.3005)."}, "notes": ["The bands, and so the gap, were made self-consistent with spin–orbit coupling, with no atom moved.", "The remaining notes are on the crystal's structure and ground state.", "r²SCAN puts Cu's and Ag's filled d levels too high, so such a compound's gap is typically 0.6 to 1.1 eV too narrow, and can close."], "caution": "Some of these results are doubtful; see the notes after them.", "values": {"r²SCAN_gap_without_the_coupling_eV": 0.99, "r²SCAN_gap_with_the_coupling_eV": 0.98, "valence_top_at": "Γ", "conduction_bottom_at": "Γ", "valence_spin_splitting_meV": 0, "valence_spin_splitting_coefficient_α_eV_Å": 0.09, "conduction_spin_splitting_meV": 0, "conduction_spin_splitting_coefficient_α_eV_Å": 0.06}, "structure": {"cell": {"a": 8.295, "b": 8.347, "c": 8.374, "alpha": 107.46, "beta": 107.5, "gamma": 107.16}, "sites": [["Cu", "1a", 0, 0, 0], ["Cu", "1a", 0.0607, 0.225, 0.7], ["Cu", "1a", 0.2096, 0.6874, 0.0855], ["Cu", "1a", 0.4625, 0.3826, 0.1748], ["Cu", "1a", 0.5934, 0.8353, 0.5433], ["Cu", "1a", 0.7562, 0.3193, 0.9484], ["Zn", "1a", 0.3696, 0.143, 0.4818], ["Zn", "1a", 0.5282, 0.6239, 0.8555], ["Zn", "1a", 0.6988, 0.0908, 0.2427], ["As", "1a", 0.1387, 0.4848, 0.3967], ["As", "1a", 0.2726, 0.9098, 0.7607], ["As", "1a", 0.8616, 0.5461, 0.6314], ["As", "1a", 0.9197, 0.7654, 0.3372], ["S", "1a", 0.1121, 0.9012, 0.2211], ["S", "1a", 0.2184, 0.144, 0.9175], ["S", "1a", 0.272, 0.368, 0.6027], ["S", "1a", 0.3478, 0.5846, 0.2901], ["S", "1a", 0.4267, 0.8399, 0.9966], ["S", "1a", 0.5186, 0.0576, 0.7051], ["S", "1a", 0.5898, 0.2905, 0.3907], ["S", "1a", 0.6632, 0.5335, 0.0785], ["S", "1a", 0.7468, 0.7473, 0.7576], ["S", "1a", 0.8085, 0.975, 0.4501], ["S", "1a", 0.9129, 0.218, 0.142], ["S", "1a", 0.9605, 0.4345, 0.8363]], "relaxed_in": "r²SCAN", "starting_structure": "a calculated one from the Materials Project"}, "ground_state": {"method": "r²SCAN", "program": "dft", "energy_above_hull_meV_per_atom": 34, "magnetic_order": "none"}, "notes_on_the_results": {"notes": ["r²SCAN's gap with the coupling, 0.98 eV, is well under HSE06's with spin–orbit coupling, 1.72, which can make the spin splittings many times too large.", "Without the coupling, the valence edge at Γ has three levels within 98 meV. With it, the second pair of levels there lies 36 meV lower than the first, and the third 108 meV lower. The closest fit to one threefold level has a split-off energy of 37 meV. That doesn't count as a value, since unrelated levels can fit so small an energy by chance.", "Without the coupling, the conduction edge isn't a threefold level that lies clear of the other bands, so it gets no split-off energy.", "Spins at the valence edge: the band's two branches lie within 1 meV of each other. Near Γ they part by 2αk, with a linear coefficient α of 0.09 eV Å roughly along [1 0 −3], under 0.05 roughly along [3 2 2], and next to nothing at right angles to both. The spins point towards the point or away from it, in a radial pattern, one way where k lies roughly along [1 0 1] and the other way where it lies across that. Their component along any one axis makes up at most 87% of their squared length, with each direction of k weighted by its splitting squared. Rashba's pattern makes up 14% of the spins' squared length, with the same weights.", "Spins at the conduction edge: the band's two branches lie within 1 meV of each other. Near Γ they part by 2αk, with a linear coefficient α of 0.06 eV Å roughly along [1 2 1], under 0.05 roughly along [1 0 3], and next to nothing at right angles to both. The spins mix Rashba's pattern with a radial one. Their component along any one axis makes up at most 76% of their squared length, with each direction of k weighted by its splitting squared. Rashba's pattern makes up 24% of the spins' squared length, with the same weights."]}, "run_times": {"this_property": ["r²SCAN+SOC single point with band energies (25 atoms, 48 k-points, with a search for the band edges over many further k-points): 3.5 min on 16 vCPUs (AMD EPYC)."]}}